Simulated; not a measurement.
{"formula": "Sc2Mg3Al2", "space_group": "Cmmm", "property": "orbital make-up of the electronic states", "method": {"name": "r²SCAN, with Löwdin's projections of the states", "program": "our DFT code", "known_error": "In our tests on 61 crystals, our DFT code and VASP agreed within 0.05 eV on a centre and 1 point on a share nine times in ten, but another choice of orbitals often changes a share by 10 to 60% of itself, and typically moves a centre by 0.1 eV, or by 0.3 for an early metal's d and 0.7 for a metal's p."}, "notes": ["Our DFT code projects the states on free atoms' orbitals, made orthogonal by Löwdin's method, and our own script averages over energy, so counts and shares are approximate.", "A shell's centre is the mean energy of the middle 80% of its filled states, over all its element's atoms, and its marks are the means around their 10% and 90% points. Its count includes its share of the bonds, so a formally empty shell has one too.", "Energies are from the Fermi level, and states are counted down to −17 eV. A shell may have gaps between its marks, so its centre is a mean and needn't be a level. Weight in a distant band can pull a mark far out, and the centre too.", "Densities of states are of both spins, and are converged to about 5%, except beside narrow peaks and in dips. Those at the Fermi level are averaged over about 0.1 eV, so beside a steep edge they take in its tail.", "The rest of the states lies in shells that aren't named, such as most elements' outer s, or in no orbital, as between the atoms. Most metals' empty p shells aren't projected on, so their neighbours' counts and shares take in part of that weight.", "The d shell of Sc is wide enough to take in part of the neighbours' states, so its weight in the filled states and at the Fermi level can be too high."], "values": {"filled_shells": {"Sc 3d": {"electrons_per_atom": 2.1, "centre_eV": -1.34, "lower_mark_eV": -4.1, "upper_mark_eV": -0.2}, "Al 3p": {"electrons_per_atom": 2.6, "centre_eV": -2.75, "lower_mark_eV": -6.0, "upper_mark_eV": -0.8}}, "states_at_the_fermi_level_per_eV_per_atom": 0.47, "mean_states_per_eV_per_atom_in_ranges_from_the_fermi_level": {"−1.5 to 0 eV": 0.55, "−0.3 to 0 eV": 0.54, "0 to 0.3 eV": 0.51, "0 to 1.5 eV": 0.63}, "shares_at_the_fermi_level_percent": {"Sc 3d": 52, "Al 3p": 11, "the rest": 37}, "states_at_the_fermi_level_per_eV_per_atom_of_its_element": {"Sc 3d": 0.85, "Al 3p": 0.19}}, "structure": {"cell": {"a": 4.352, "b": 20.795, "c": 3.264}, "sites": [["Sc", "4i", 0, 0.1643, 0], ["Mg", "2a", 0, 0, 0], ["Mg", "4j", 0, 0.4217, 0.5], ["Al", "4j", 0, 0.2846, 0.5]], "relaxed_in": "r²SCAN", "starting_structure": "a calculated one from the Alexandria database"}, "ground_state": {"method": "r²SCAN", "program": "our DFT code", "energy_above_hull_meV_per_atom": 27, "magnetic_order": "none"}, "notes_on_the_results": {"notes": ["Within 1.5 eV of the Fermi level the density of states, per eV and atom and averaged over about 0.1 eV, is highest (0.79) at +0.85 eV. Within 1.5 eV of the Fermi level it is lowest (0.44) at −1.05 eV."]}, "run_times": {"this_property": ["Our DFT code, r²SCAN single point with density of states (7 atoms, 704 k-points, 5,120-point k-mesh for the density of states): 21 s on 16 vCPUs (AMD EPYC)."]}}